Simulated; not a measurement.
{"formula": "Li4RuH6", "space_group": "R-3c", "property": "relaxed structure and formation energy", "method": {"name": "r²SCAN", "program": "dft", "known_error": "On compounds other than oxides and halides in our tests, it missed measured formation enthalpies by 0.06 eV per atom and volumes by 1.6% on average. Its competing phases and elements may have used any of our builds. Put on one zero, their energies agreed within 0.13 meV per atom in nine of ten, but about one magnetic run in fifty ended in another state."}, "notes": ["A learned potential took the relaxation's first steps, and DFT finished it. No distortion of lower symmetry was looked for, except any that an order of spins or orbitals brings, so the crystal may be unstable against one.", "The hull is built from a list of measured and predicted phases of these elements, in the same method. Most of those were relaxed by a learned potential and then loosely by DFT, which in a few left the potential's cell as it was.", "In our tests the cohesive energies of 22 transition metals missed by 0.4 eV per atom on average, and a compound carries its elements' errors in proportion.", "The formation energy leaves out zero-point energy, which matters with so much hydrogen.", "A label such as Li1 counts that element's sites, in the structure's order.", "The formation energy is relative to bcc Li, hcp Ru and H₂ molecules.", "Our list of phases has no other structure of this formula, so none was compared.", "The gap in r²SCAN is typically 20 to 30% too narrow, by our tests."], "structure": {"cell": {"a": 8.108, "c": 9.894}, "sites": [["Li", "6a", 0, 0, 0.25], ["Li", "18e", 0.3851, 0, 0.25], ["Ru", "6b", 0, 0, 0], ["H", "36f", 0.0414, 0.1886, 0.3999]], "relaxed_in": "r²SCAN", "before_relaxation": {"source": "a calculated one from the Materials Project", "space_group": "R-3c", "cell": {"a": 8.09, "c": 9.86}, "sites": [["Li", "6a", 0, 0, 0.25], ["Li", "18e", 0.3848, 0, 0.25], ["Ru", "6b", 0, 0, 0], ["H", "36f", 0.0404, 0.1888, 0.3994]]}}, "values": {"formation_energy_eV_per_atom": -0.491, "energy_above_hull_meV_per_atom": 0, "cohesive_energy_eV_per_atom": 2.91, "band_gap_eV": 2.83, "gap_is_direct": true, "least_direct_gap_eV": 2.83, "density_g_per_cm3": 2.39, "volume_Å3_per_atom": 8.53, "magnetic_order": "none", "dimensions_of_bonding": 3, "is_polar": false, "nearest_neighbours_Å": {"Ru–H": 1.71, "Li–H": 2.03}, "neighbours": {"Li1": "6 H at 2.03 Å", "Li2": "8 H at 2.10 to 2.32 Å", "Ru": "6 H at 1.71 Å [RuH₆ octahedron]", "H": "1 Ru at 1.71 Å and 5 Li at 2.03 to 2.32 Å"}, "shortest_distances_of_other_pairs_Å": {"Li–Ru": 2.47, "Li–Li": 3.01}, "lowest_mixture_of_other_formulas": [{"formula": "Li4RuH5", "space_group": "I4/m", "share_of_atoms": 0.606, "formation_energy_eV_per_atom": -0.439, "structure_is_from": "Alexandria"}, {"formula": "Li3RuH7", "space_group": "P4_2/mnm", "share_of_atoms": 0.333, "formation_energy_eV_per_atom": -0.385, "structure_is_by_analogy": true}, {"formula": "LiH", "space_group": "Fm-3m", "share_of_atoms": 0.061, "formation_energy_eV_per_atom": -0.468, "structure_is_from": "the Materials Project"}], "energy_above_that_mixture_meV_per_atom": -68}, "notes_on_the_results": {"notes": ["Through its 6 H, Li1 shares faces with 2 Ru, edges with 9 Li, and corners with 6 Li (Li–H–Li 168°). Through its 8 H, Li2 shares faces with 4 Li and 2 Ru, edges with 7 Li, and corners with 6 Li and 2 Ru. Through its 6 H, Ru shares faces with 8 Li, and corners with 6 Li.", "The relaxed crystal is itself among the listed phases, one from the Materials Project, and the Materials Project or the COD lists a sample in its space group.", "No moments survive from a start with parallel spins.", "The band gap is direct, at Γ."]}, "run_times": {"relaxation_and_ground_state": ["r²SCAN single point, 2 runs (22 atoms): 8 s (54 k-points, spin-polarised) and 11 s (256 k-points) on 4 vCPUs (AMD EPYC).", "r²SCAN relaxation (22 atoms, 54 k-points, 6 steps): 10 s on 4 vCPUs (AMD EPYC).", "r²SCAN single point with band energies (22 atoms, 54 k-points, bands at 50 k-points): 6 s on 16 vCPUs (AMD EPYC).", "r²SCAN single point with band energies (22 atoms, 54 k-points, bands at 3 k-points): 5 s on 4 vCPUs (AMD EPYC).", "Together these used 3.9 vCPU-minutes."]}}